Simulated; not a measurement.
{"formula": "Ba2MgReO6", "space_group": "Fm-3m", "property": "electric field gradients and quadrupole couplings", "method": {"name": "r²SCAN", "program": "dft", "known_error": "In our tests on 74 crystals, none a known magnet or with a U, 83 quadrupole couplings lay typically 10% from the measured ones, but small ones can be far off, and in four salts with nearly degenerate d orbitals Fe's Mössbauer splittings were mostly 1.6 to 3 times too large."}, "notes": ["The gradients are for atoms at rest. Vzz is the tensor's principal value of largest size. A coupling is the size of eQVzz/h, for the isotope's tabulated quadrupole moment Q (Stone, IAEA, INDC(NDS)-0833, 2021).", "Spin–orbit coupling is left out, which can move the gradients at and beside Re. In our tests it moved some heavy elements' by next to nothing, and Bi's in Bi₂Se₃ by over half.", "The gradients are those of the magnetic state, whose order, uneven filling of the orbitals or slight distortion can give a site a gradient or an asymmetry that the structure's symmetry forbids. Where it makes a site's atoms differ, the largest is given. An NQR line leaves out the hyperfine field of that order, which would split it.", "The remaining notes are on the crystal's structure and ground state.", "Without a U, r²SCAN can turn an insulating oxide or halide with moments into a metal.", "The magnetic orders were compared without spin–orbit coupling, which is strong on Re, and can change which is lowest.", "r²SCAN can give a metal moments that are too large, or that the real one lacks, and can choose the wrong order."], "caution": "The crystal's structure or ground state is in some doubt; see the notes after the results.", "values": {"sites": {"Ba": {"Vzz_1e21_V_per_m2": 0.0}, "Mg": {"Vzz_1e21_V_per_m2": 0.0}, "Re": {"Vzz_1e21_V_per_m2": 0.0}, "O": {"Vzz_1e21_V_per_m2": 3.11, "asymmetry": 0.0, "Vzz_axis": "along ⟨100⟩ (along its bonds to Mg and Re)", "isotope": "17O", "quadrupole_coupling_size_MHz": 1.93, "highest_NQR_line_MHz": 0.578}}}, "structure": {"cell": {"a": 8.084}, "sites": [["Ba", "8c", 0.25, 0.25, 0.25], ["Mg", "4a", 0, 0, 0], ["Re", "4b", 0.5, 0.5, 0.5], ["O", "24e", 0.2616, 0, 0]], "relaxed_in": "r²SCAN", "starting_structure": "a measured one from the Crystallography Open Database"}, "ground_state": {"method": "r²SCAN", "program": "dft", "energy_above_hull_meV_per_atom": 0, "magnetic_order": "ferromagnetic"}, "notes_on_the_results": {"notes": ["Among the atoms of O, Vzz lies along 3 different directions.", "By Löwdin's projections, O's p orbital along the axis of Vzz holds 1.64 electrons, and the two across it 1.68 each on average. These counts move charge from anions to cations, so they compare only between sites with like neighbours, and to about 0.03 electron. In our tests an imbalance of under 0.2 electron followed the gradient poorly.", "The remaining notes are on the crystal's structure and ground state.", "The Re ions lie on a symmetry axis and, by a rough count from the net moment, may have their d level partly filled. Uniform strains that split it led to no clearly lower state, but no run started from a Jahn–Teller distortion that alternates from ion to ion. So r²SCAN could have missed a gap that needs such a distortion, or an order of the orbitals or charges."]}, "run_times": {"this_property": ["r²SCAN single point with electric field gradients (10 atoms, 14×14×14 k-mesh, spin-polarised): 18 s on 16 vCPUs (AMD EPYC).", "r²SCAN single point with electric field gradients (10 atoms, 11×11×11 k-mesh, spin-polarised): 41 s on 4 vCPUs (AMD EPYC).", "r²SCAN single point (10 atoms, 1,024 k-points, spin-polarised): 28 s on 4 vCPUs (AMD EPYC).", "Together these used 9.4 vCPU-minutes."]}}